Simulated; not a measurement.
{"formula": "SrCl2·6H2O", "space_group": "P321", "property": "band gap", "method": {"name": "HSE06, without phonons or spin–orbit coupling, but for the values that name the coupling", "program": "dft"}, "values": {"band_gap_eV": 6.5, "gap_type": "direct", "valence_top_at": "Γ", "conduction_bottom_at": "Γ", "least_direct_gap_eV": 6.5, "band_gap_with_spin_orbit_eV": 6.49}, "structure": {"cell": {"a": 7.886, "c": 4.013}, "sites": [["Sr", "1a", 0, 0, 0], ["O", "3e", 0.3245, 0, 0], ["O", "3f", 0.7768, 0, 0.5], ["H", "6g", 0.0981, 0.4472, 0.0998], ["H", "6g", 0.1129, 0.7576, 0.5185], ["Cl", "2d", "1/3", "2/3", 0.4273]], "relaxed_in": "r²SCAN+rVV10", "starting_structure": "a measured one from the Crystallography Open Database"}, "ground_state": {"method": "r²SCAN+rVV10", "program": "dft", "energy_above_hull_meV_per_atom": 0, "band_gap_eV": 5.52, "magnetic_order": "none"}, "notes_on_the_results": {"notes": ["The gap with spin–orbit coupling is HSE06's, less the 0.01 eV that the coupling takes from the gap in r²SCAN on this structure."], "on_the_method": {"known_error": "In our tests on 19 crystals other than halides to which it gave over 6 eV, HSE06 missed the measured gap, mostly an edge of absorption, by 0.65 eV on average, and was usually too narrow."}}, "run_times": {"this_property": ["HSE06 single point with band energies (21 atoms, 36 k-points, bands at 3 k-points): 21 s on 16 vCPUs (AMD EPYC).", "r²SCAN single point, 2 runs (21 atoms): 9 s (45 k-points) and 10 s (243 k-points) on 4 vCPUs (AMD EPYC).", "r²SCAN single point with band energies (21 atoms, 45 k-points, bands at 54 k-points): 6 s on 16 vCPUs (AMD EPYC).", "r²SCAN single point with band energies (21 atoms, 45 k-points, bands at 3 k-points): 5 s on 4 vCPUs (AMD EPYC).", "r²SCAN+SOC single point with band energies (21 atoms, 45 k-points, with a search for the band edges over many further k-points): 21 s on 16 vCPUs (AMD EPYC).", "Together these used 14 vCPU-minutes.", "Of these, the runs added for a study of the band edges with spin–orbit coupling (methods run: r²SCAN, r²SCAN+SOC) used 8.8 vCPU-minutes.", "A calculation may also rest on runs that weren't added for it."]}}